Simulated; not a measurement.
{"formula": "C34H20N2O8", "space_group": "P-1", "property": "orbital make-up of the electronic states", "method": {"name": "r²SCAN+rVV10, with Löwdin's projections of the states", "program": "our DFT code", "known_error": "In our tests on 61 crystals, our DFT code and VASP agreed within 0.05 eV on a centre and 1 point on a share nine times in ten, but another choice of orbitals often changes a share by 10 to 60% of itself, and typically moves a centre by 0.1 eV, or by 0.3 for an early metal's d and 0.7 for a metal's p."}, "notes": ["Our DFT code projects the states on free atoms' orbitals, made orthogonal by Löwdin's method, and our own script averages over energy, so counts and shares are approximate.", "A shell's centre is the mean energy of the middle 80% of its filled states, over all its element's atoms, and its marks are the means around their 10% and 90% points. Its count includes its share of the bonds, so a formally empty shell has one too.", "Energies are from the valence-band top, and states are counted down to −12 eV. A shell may have gaps between its marks, so its centre is a mean and needn't be a level. Weight in a distant band can pull a mark far out, and the centre too.", "The shares of the highest filled and the lowest empty state are means over any states that are degenerate with them. Those within 0.3 eV can differ, since a flatter band nearby can outweigh that state.", "The rest of the states lies in shells that aren't named, such as most elements' outer s, or in no orbital, as between the atoms."], "caution": "Some of these results are doubtful; see the notes after them.", "structure": {"cell": {"a": 7.184, "b": 8.675, "c": 10.739, "alpha": 79.06, "beta": 76.64, "gamma": 77.04}, "sites": [["C", "2i", 0.0441, 0.4214, 0.2501], ["C", "2i", 0.0415, 0.468, 0.3764], ["C", "2i", 0.0112, 0.1414, 0.8081], ["C", "2i", 0.055, 0.9655, 0.37], ["C", "2i", 0.1095, 0.9315, 0.2399], ["C", "2i", 0.1209, 0.0751, 0.551], ["C", "2i", 0.1292, 0.5643, 0.5384], ["C", "2i", 0.1757, 0.0418, 0.4173], ["C", "2i", 0.1773, 0.5332, 0.4119], ["C", "2i", 0.1702, 0.7134, 0.8277], ["C", "2i", 0.1815, 0.1779, 0.731], ["C", "2i", 0.2373, 0.6356, 0.6078], ["C", "2i", 0.2361, 0.1445, 0.6036], ["C", "2i", 0.281, 0.9752, 0.1601], ["C", "2i", 0.3411, 0.0843, 0.3341], ["C", "2i", 0.3249, 0.6103, 0.8972], ["C", "2i", 0.3932, 0.0507, 0.2069], ["H", "2i", -0.0341, 0.1677, 0.9065], ["H", "2i", 0.0365, 0.7405, 0.8992], ["H", "2i", 0.217, 0.8264, 0.7834], ["H", "2i", 0.3205, 0.9488, 0.0617], ["H", "2i", 0.3099, 0.5576, 0.3461], ["H", "2i", 0.275, 0.233, 0.768], ["H", "2i", 0.3714, 0.1749, 0.5465], ["H", "2i", 0.4331, 0.1453, 0.3667], ["H", "2i", 0.4559, 0.6169, 0.0357], ["H", "2i", 0.5228, 0.0864, 0.1449], ["O", "2i", 0.1623, 0.4319, 0.15], ["O", "2i", 0.3598, 0.6854, 0.981], ["O", "2i", 0.3895, 0.6834, 0.569], ["O", "2i", 0.404, 0.4749, 0.8755], ["N", "2i", 0.1257, 0.6406, 0.7321]], "relaxed_in": "r²SCAN+rVV10", "starting_structure": "a measured one from the Crystallography Open Database"}, "values": {"filled_shells": {"C 2p": {"electrons_per_atom": 2.6, "centre_eV": -5.82, "lower_mark_eV": -10.0, "upper_mark_eV": -2.1}, "H 1s": {"electrons_per_atom": 0.6, "centre_eV": -6.72, "lower_mark_eV": -10.5, "upper_mark_eV": -3.9}, "O 2p": {"electrons_per_atom": 4.6, "centre_eV": -5.03, "lower_mark_eV": -8.8, "upper_mark_eV": -2.3}, "N 2p": {"electrons_per_atom": 3.0, "centre_eV": -6.09, "lower_mark_eV": -11.1, "upper_mark_eV": -2.1}}, "shares_within_0.3_eV_of_the_valence_band_top_percent": {"C 2p": 98, "O 2p": 1, "the rest": 1}, "shares_within_0.3_eV_of_the_conduction_band_bottom_percent": {"C 2p": 69, "O 2p": 29, "the rest": 2}, "shares_of_the_highest_filled_state_percent": {"C 2p": 99, "the rest": 1}, "shares_of_the_lowest_empty_state_percent": {"C 2p": 68, "O 2p": 30, "the rest": 2}}, "ground_state": {"method": "r²SCAN+rVV10", "program": "our DFT code", "energy_above_hull_meV_per_atom": 193, "magnetic_order": "none"}, "notes_on_the_results": {"notes": ["What a shell has below the lowest energy that is counted, as in the 2s bands of N, O and F, is left out, so its count can be short. That limit may run through a band here, so the marks and centres of C 2p, H 1s and N 2p may depend on it.", "The remaining notes are on the crystal's structure and ground state.", "Its volume ends 6% smaller than in the measured structure from which it began. The calculation leaves out thermal and zero-point expansion.", "In our tests on crystals of molecules, so narrow a gap in r²SCAN+rVV10 was typically 25 to 40% narrower than HSE06's, which may itself be too narrow."]}, "run_times": {"this_property": ["Our DFT code, r²SCAN+rVV10 single point with density of states (64 atoms, 60 k-points, 336-point k-mesh for the density of states): 3.1 min on 16 vCPUs (AMD EPYC)."]}}